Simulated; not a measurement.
{"formula": "MgTa2N4", "space_group": "Cmcm", "property": "band gap", "method": {"name": "HSE06, without phonons or spin–orbit coupling, but for the values that name the coupling", "program": "dft", "known_error": "In our tests on 150 semiconductors to which it gave 1 to 4 eV, HSE06 missed the measured gap by 0.3 eV on average, and was up to about 1 eV too narrow in ionic ones."}, "notes": ["The change that spin–orbit coupling makes to the gap is from HSE06 made self-consistent with it.", "Coordinates of k are in the reciprocal axes of the conventional cell."], "values": {"band_gap_eV": 1.29, "gap_type": "indirect", "valence_top_at": "Γ", "conduction_bottom_at": "zone-boundary point k = (0, 1, 0)", "least_direct_gap_eV": 1.86, "least_direct_gap_at": "Γ", "band_gap_with_spin_orbit_eV": 1.29, "least_direct_gap_with_spin_orbit_eV": 1.85}, "structure": {"cell": {"a": 3.017, "b": 9.892, "c": 10.418}, "sites": [["Mg", "4c", 0, 0.1127, 0.25], ["Ta", "8f", 0, 0.3682, 0.0811], ["N", "4a", 0, 0, 0], ["N", "4c", 0, 0.4583, 0.25], ["N", "8f", 0, 0.2631, 0.6142]], "relaxed_in": "r²SCAN", "starting_structure": "a calculated one from the Alexandria database"}, "ground_state": {"method": "r²SCAN", "program": "dft", "energy_above_hull_meV_per_atom": 89, "band_gap_eV": 0.78, "band_gap_with_spin_orbit_eV": 0.78, "magnetic_order": "none"}, "run_times": {"this_property": ["HSE06 single point with band energies (14 atoms, 96 k-points, bands at 2 k-points): 29 s on 16 vCPUs (AMD EPYC).", "HSE06 single point (14 atoms, 24 k-points): 9 s on 16 vCPUs (AMD EPYC).", "HSE06+SOC single point (14 atoms, 24 k-points): 39 s on 16 vCPUs (AMD EPYC).", "Together these used 21 vCPU-minutes."]}}